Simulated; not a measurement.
{"formula": "PdPtTe", "space_group": "C2/m", "property": "band gap", "method": {"name": "HSE06, without phonons or spin–orbit coupling, but for the values that name the coupling", "program": "dft", "known_error": "In our tests HSE06 closed several narrow gaps, of up to 0.3 eV, and an optical one of 0.75 eV. A zero can also be false where the real crystal has a lower symmetry."}, "notes": ["The calculation keeps the crystal's symmetry, so it could miss a gap that needs orbitals or charges to order, or atoms to pair."], "caution": "The crystal's structure or ground state is in some doubt; see the notes after the results.", "values": {"band_gap_eV": 0.0, "band_gap_with_spin_orbit_eV": 0.0}, "structure": {"cell": {"a": 7.479, "b": 4.333, "c": 8.258, "beta": 107.31}, "sites": [["Pd", "4i", 0.1488, 0, 0.4448], ["Pt", "4i", 0.4391, 0, 0.3123], ["Te", "4i", 0.2637, 0, 0.7991]], "relaxed_in": "r²SCAN+rVV10", "starting_structure": "a calculated one from the Alexandria database"}, "ground_state": {"method": "r²SCAN+rVV10", "program": "dft", "energy_above_hull_meV_per_atom": 111, "band_gap_eV": 0.0, "band_gap_with_spin_orbit_eV": 0.0, "magnetic_order": "none"}, "notes_on_the_results": {"notes": ["When HSE06 is made self-consistent with spin–orbit coupling, there is still no gap.", "The remaining notes are on the crystal's structure and ground state.", "The crystal's structure is within 0.1 Å of space group R-3m.", "Started from a learned potential's guess instead, DFT relaxes the crystal into another form, with space group P-3m1 and 20.55 Å³ per atom, which is 20 meV per atom lower, and which the energy above the hull doesn't count.", "Another structure of this formula, one built by analogy in space group Pnma, lies 10 meV per atom below the crystal."]}, "run_times": {"this_property": ["HSE06 single point with band energies (6 atoms, 144 k-points, bands at 9 k-points): 41 s on 16 vCPUs (Intel Xeon).", "HSE06 single point (6 atoms, 144 k-points): 29 s on 16 vCPUs (Intel Xeon).", "r²SCAN+SOC single point with band energies (6 atoms, 256 k-points, with a search for the band edges over many further k-points): 11 s on 16 vCPUs (AMD EPYC).", "HSE06+SOC single point with band energies (6 atoms, 144 k-points, bands at 4 k-points): 7.8 min on 16 vCPUs (Intel Xeon).", "r²SCAN single point, 2 runs (6 atoms): 8 s (72 k-points) and 33 s (720 k-points) on 4 vCPUs (Intel Xeon).", "r²SCAN single point with band energies (6 atoms, 384 k-points, bands at 458 k-points): 17 s on 16 vCPUs (Intel Xeon).", "Together these used 2.6 vCPU-hours."]}}